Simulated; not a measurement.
{"formula": "Au5AlSn", "space_group": "C2/c", "property": "orbital make-up of the electronic states", "method": {"name": "r²SCAN, with Löwdin's projections of the states", "program": "our DFT code", "known_error": "In our tests on 61 crystals, our DFT code and VASP agreed within 0.05 eV on a centre and 1 point on a share nine times in ten, but another choice of orbitals often changes a share by 10 to 60% of itself, and typically moves a centre by 0.1 eV, or by 0.3 for an early metal's d and 0.7 for a metal's p."}, "notes": ["Our DFT code projects the states on free atoms' orbitals, made orthogonal by Löwdin's method, and our own script averages over energy, so counts and shares are approximate.", "A shell's centre is the mean energy of the middle 80% of its filled states, over all its element's atoms, and its marks are the means around their 10% and 90% points. Its count includes its share of the bonds, so a formally empty shell has one too.", "Energies are from the Fermi level, and states are counted down to −12 eV, or −17 for Al 3p, Sn 5s and Sn 5p. A shell may have gaps between its marks, so its centre is a mean and needn't be a level. Weight in a distant band can pull a mark far out, and the centre too.", "Densities of states are of both spins, and are converged to about 5%, except beside narrow peaks and in dips. Those at the Fermi level are averaged over about 0.1 eV, so beside a steep edge they take in its tail.", "These states are calculated without spin–orbit coupling, which would split Au 5d and Sn 5p."], "caution": "Some of these results are doubtful; see the notes after them.", "values": {"filled_shells": {"Au 5d": {"electrons_per_atom": 9.7, "centre_eV": -4.7, "lower_mark_eV": -6.3, "upper_mark_eV": -3.0}, "Al 3p": {"electrons_per_atom": 2.2, "centre_eV": -4.17, "lower_mark_eV": -7.6, "upper_mark_eV": -0.7}, "Sn 5s": {"electrons_per_atom": 1.6, "centre_eV": -7.35, "lower_mark_eV": -10.1, "upper_mark_eV": -1.4}, "Sn 5p": {"electrons_per_atom": 2.6, "centre_eV": -4.0, "lower_mark_eV": -7.5, "upper_mark_eV": -0.5}}, "states_at_the_fermi_level_per_eV_per_atom": 0.31, "mean_states_per_eV_per_atom_in_ranges_from_the_fermi_level": {"−1.5 to 0 eV": 0.33, "−0.3 to 0 eV": 0.33, "0 to 0.3 eV": 0.32, "0 to 1.5 eV": 0.3}, "shares_at_the_fermi_level_percent": {"Sn 5p": 21, "Au 5d": 20, "Al 3p": 15, "Sn 5s": 4, "the rest": 40}, "states_at_the_fermi_level_per_eV_per_atom_of_its_element": {"Au 5d": 0.087, "Al 3p": 0.33, "Sn 5s": 0.095, "Sn 5p": 0.45}}, "structure": {"cell": {"a": 6.676, "b": 12.338, "c": 6.821, "beta": 101.54}, "sites": [["Au", "4e", 0, 0.1715, 0.25], ["Au", "8f", 0.1163, 0.3703, 0.9432], ["Au", "8f", 0.1854, 0.1837, 0.669], ["Al", "4e", 0, 0.452, 0.25], ["Sn", "4a", 0, 0, 0]], "relaxed_in": "r²SCAN", "starting_structure": "a calculated one from the Alexandria database"}, "ground_state": {"method": "r²SCAN", "program": "our DFT code", "energy_above_hull_meV_per_atom": 91, "magnetic_order": "none"}, "notes_on_the_results": {"notes": ["Within 1.5 eV of the Fermi level the density of states, per eV and atom and averaged over about 0.1 eV, is highest (0.35) at −0.55 eV. Within 1.5 eV of the Fermi level it is lowest (0.27) at +1.20 eV.", "The rest of the states lies in shells that aren't named, such as most elements' outer s, or in no orbital, as between the atoms. At the Fermi level it is so large that the named shells are a poor description. Most metals' empty p shells aren't projected on, so their neighbours' counts and shares take in part of that weight."]}, "run_times": {"this_property": ["Our DFT code, r²SCAN single point with density of states (14 atoms, 6×6×6 k-mesh, 1,440-point k-mesh for the density of states): 58 s on 16 vCPUs (AMD EPYC)."]}}